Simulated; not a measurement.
{"step": "EtCpH* → (EtCp)* + H*", "abbreviations": {"EtCpH": "1-ethylcyclopentadiene, C7H10", "EtCp": "ethylcyclopentadienyl, C7H9"}, "face": "Ni(111)", "about": "Part of a network of reactions for the thermal atomic layer deposition of Ni on itself. The slab was cut from the crystal at rev-vdW-DF2's lattice (a = 3.497 Å), and is 6.1 Å thick, with its lowest 50% of atoms held. It's a magnet in rev-vdW-DF2, with up to 0.7 μB on an atom, and the learned potentials that proposed its structures take no spin. In rev-vdW-DF2's tests of this slab with Cl, CO and an adatom, a finer k-mesh than the energies' moved an energy of adsorption by up to 0.01 eV (0.8%), a wider cell (where the site was the same) by 0.007 eV (0.4%), and more held layers by 0.01 eV (0.6%), where the percentages are of those energies' mean size. r²SCAN+rVV10 makes the clean slab a stronger magnet than rev-vdW-DF2 does (0.81 μB an atom against 0.65), and can stand apart on it: counted from CH₄ and H₂, it puts a C atom 0.48 eV higher, against at most 0.13 on the pure metals without spin.", "method": "Plane-wave PAW DFT in our DFT code. rev-vdW-DF2 made the structures and vibrations, from starts that learned potentials proposed, and r²SCAN+rVV10, optB88-vdW and RPBE are single points on those structures. optB88-vdW is close kin to rev-vdW-DF2, so their agreement shows little, and RPBE has no dispersion, so it binds large fragments too weakly. A star marks what is adsorbed. Each fragment is alone in its cell on a clean face, where a film that grows is crowded and rough. Energies are electronic, with no zero-point energy unless they say so. The slab is Ni64, with its lowest 32 atoms held, in a cell of 0.85 nm² by 25 Å, with a dipole correction. Its k-mesh is 2×2 shifted for structures and 3×3 shifted for energies, which are extrapolated from a Gaussian smearing of 0.2 eV. Each energy had a search for lower electronic states. rev-vdW-DF2's also tested for a magnet, and the other methods have spin only where it found one. Wavenumbers are with the slab held still, so by the reduced mass the stretch of a bond to one of its atoms is too low, by up to about half where that atom is much the lighter. Reactants and products are each at their lowest found, and apart, from runs that aren't among those timed here. Free molecules and solids were relaxed in rev-vdW-DF2 too, in cells and meshes of their own, and each method has one cutoff for them and the slab. Atoms count as bonded within 1.22 times the sum of their covalent radii plus 0.1 Å, and hollows of different stacking aren't told apart.", "search": "The learned potential PET-MAD began 18 scans and 40 guesses with the bonds half made, and refined the lowest, which it also tried at 24 other places. Another learned potential climbed from 32 copies of the lowest tops. DFT tried 4 of the lowest paths, and a lower one may exist. Moves between sites and conformers are taken to be faster than the step. One calculator jumped between all these structures, which is the likely cause of any warning on its trajectory's energy.", "known_errors": ["Against 15 barriers of small molecules on Ru, Rh, Ir and NiAl, derived from measurements (three are those of functionals that match molecular beams, one of them RPBE), the mean absolute error was 0.41 eV (46% of the mean size) in rev-vdW-DF2, 0.50 (55%) in r²SCAN+rVV10, 0.35 (39%) in optB88-vdW and 0.16 (18%) in RPBE. On average rev-vdW-DF2 put the 7 from the gas 0.56 eV (77%) too low, the 5 splittings on the surface 0.29 eV (31%) too low and the 3 recombinations 0.28 eV (22%) too high. In rev-vdW-DF2, 29 differences between them of over 0.2 eV (0.87 on average) were 58% off, and 86% had the right sign. So rev-vdW-DF2 missed our pass mark (0.2 eV and 25%, with differences under 50% off and 85% right in sign). RPBE met it. Trends between faces are barely tested. No measured case had a halogen, a precursor or a large ligand, or was on Mo or a silicide.", "A random 162 steps were searched again on PET-MAD alone, about three times as hard and from another seed. In rev-vdW-DF2 its top was over 0.1 eV lower (about 14% of a typical barrier) in 24, and that much higher in 11. Only 10 of the lower ones were converged saddles that lead to the products, and those were at most 0.5 eV lower.", "As a test of the program alone, VASP made r²SCAN+rVV10 single points on the same structures for 1099 steps of smaller fragments without spin. Its barriers differed from our DFT code's by a mean 0.004 eV (0.6% of their mean size), and by at most 0.03."], "outcome": "The top is a saddle that was converged on DFT's forces, with a negative curvature along its mode. DFT relaxations from its two sides gave the structures before and after it. Those could stop at 0.05 eV/Å, so either may be a shelf and no true minimum.", "top_above_the_reactants_eV": {"rev-vdW-DF2": 0.27, "r²SCAN+rVV10": 0.27, "optB88-vdW": 0.38, "RPBE": 0.37, "range": "0.11 eV, 34% of their mean size (0.11 eV without RPBE)"}, "top_above_the_free_molecule_eV": {"rev-vdW-DF2": -1.52, "r²SCAN+rVV10": -1.69, "optB88-vdW": -1.35, "RPBE": 0.43, "range": "2.12 eV, 170% of their mean size (0.34 eV without RPBE)", "signs": "differ, but only by RPBE's"}, "reaction_energy_eV": {"rev-vdW-DF2": -0.65, "r²SCAN+rVV10": -0.65, "optB88-vdW": -0.57, "RPBE": -0.64, "range": "0.08 eV, 13% of their mean size (0.08 eV without RPBE)", "signs": "agree"}, "rates": {"about": "By transition-state theory, at kT/h over the highest in free energy of the top and the two sides, with no tunnelling, diffusion or count of equivalent paths. Where two fragments meet, a constant is per site, and is to be multiplied by both coverages. The adsorbate's atoms vibrate harmonically on a rigid slab, with imaginary modes and those under 50 cm⁻¹ raised to that, which understates the entropy of what is loosely bound.", "°C": [200, 300, 400], "forward": {"rev-vdW-DF2_zero_point_change_to_the_top_eV": -0.13, "rev-vdW-DF2_prefactor_over_the_top_at_300_°C_per_s": "9.3e+12", "log10_rate_constant_per_s": {"rev-vdW-DF2": [11.4, 11.8, 12.0], "r²SCAN+rVV10": [11.4, 11.8, 12.0], "optB88-vdW": [10.3, 10.8, 11.2], "RPBE": [10.4, 10.9, 11.3], "range": [1.1, 1.0, 0.8], "range_without_RPBE": [1.1, 1.0, 0.8]}}, "backward": {"rev-vdW-DF2_zero_point_change_to_the_top_eV": -0.04, "rev-vdW-DF2_prefactor_over_the_top_at_300_°C_per_s": "7.8e+12", "log10_rate_constant_per_s": {"rev-vdW-DF2": [3.5, 5.2, 6.4], "r²SCAN+rVV10": [3.5, 5.2, 6.4], "optB88-vdW": [3.2, 4.9, 6.2], "RPBE": [2.6, 4.4, 5.7], "range": [0.9, 0.8, 0.7], "range_without_RPBE": [0.3, 0.3, 0.2]}}, "from_the_gas": {"about": "Of an ideal gas that is trapped at every collision, and then either leaves or takes this step, on 15 sites a nm².", "collisions_per_site_and_s_at_10_Pa": [8300.0, 7600.0, 7000.0], "log10_chance_per_collision": {"rev-vdW-DF2": [0.0, 0.0, 0.0], "r²SCAN+rVV10": [0.0, 0.0, 0.0], "optB88-vdW": [0.0, 0.0, 0.0], "RPBE": [-8.7, -8.0, -7.5], "range": [8.7, 8.0, 7.5], "range_without_RPBE": [0.0, 0.0, 0.0]}}}, "in_rev-vdW-DF2": {"apart": {"EtCpH*": "C to 1 Ni (×4)", "(EtCp)*": "C to 1 Ni (×5)", "H*": "H to 3 Ni"}, "along_the_path": {"before": {"eV_against_the_top_on_the_structures_mesh": -0.22, "parting_C15–H17_Å": 1.12, "bonded": "C to 1 Ni (×4)"}, "top": {"eV_against_the_top_on_the_structures_mesh": 0.0, "parting_C15–H17_Å": 1.42, "bonded": "C to 1 Ni (×4); C to 2 Ni; H to 1 Ni"}, "after": {"eV_against_the_top_on_the_structures_mesh": -0.74, "parting_C15–H17_Å": 2.7, "bonded": "C to 1 Ni (×5); H to 3 Ni"}}, "at_the_top": {"bonds_to_the_slab_Å": {"C8–Ni(s)": [2.09], "C9–Ni(s)": [2.11], "C11–Ni(s)": [1.97], "C13–Ni(s)": [2.17, 2.31], "C15–Ni(s)": [2.06], "H17–Ni(s)": [1.57]}, "own_bonds_Å": {"C1–C5": 1.52, "C5–C8": 1.51, "C8–C9": 1.43, "C9–C11": 1.47, "C11–C13": 1.46, "C8–C15": 1.5, "C13–C15": 1.5}, "bader_charge_e": -0.34, "bader_charges_e": {"C1": 0.02, "C5": 0.06, "C8": -0.09, "C9": -0.12, "C11": -0.11, "C13": -0.17, "C15": -0.11}, "work_function_eV": {"clean": 5.33, "with_it": 3.95}, "d_band_centre_of_the_bonded_atoms_when_clean_eV": -1.46, "moment_of_the_cell_μB": {"clean": 41.45, "with_it": 39.9}, "largest_move_of_a_slab_atom_Å": 0.24, "wavenumbers_cm-1": "834i 59 78 93 101 141 215 228 277 295 380 403 553 579 605 666 726 748 755 799 836 874 933 949 967 1017 1029 1052 1074 1105 1178 1206 1244 1263 1277 1327 1359 1374 1411 1423 1440 1670 2863 2872 2888 2951 2970 2993 3008 3060 3081", "structure_Å": "C1 0.00 0.00 3.25; H2 0.95 -0.08 3.81; H3 -0.68 0.63 3.84; H4 0.21 0.53 2.30; C5 -0.63 -1.36 2.99; H6 -1.62 -1.24 2.52; H7 -0.83 -1.86 3.97; C8 0.20 -2.34 2.19; C9 1.63 -2.36 2.12; H10 2.27 -1.56 2.50; C11 2.11 -3.74 1.99; H12 3.05 -4.07 2.43; C13 0.94 -4.60 1.85; H14 0.97 -5.64 2.21; C15 -0.27 -3.76 2.10; H16 -0.90 -4.11 2.93; H17 -1.43 -3.83 1.29; Ni(s) 0.79 -1.90 0.24; Ni(s) 2.08 -4.12 0.06; Ni(s) -0.47 -4.12 0.08"}}, "notes": ["No barrier was sought between the gas and its adsorbed state."], "run_times": ["a search for a fragment's poses with the learned potential PET-MAD (81 atoms): 644 s on 16 vCPUs (Intel Xeon).", "a search for a step's saddles with the learned potential PET-MAD (81 atoms): 646 s on 16 vCPUs (Intel Xeon).", "rev-vdW-DF2 search for a saddle and its ends in our DFT code, with the learned potential PET-MAD choosing the steps, 2 runs (81 atoms): 603 to 1,109 s each on 16 vCPUs (AMD EPYC).", "rev-vdW-DF2 relaxation of a slab in our DFT code (64 atoms): 78 s on 16 vCPUs (AMD EPYC).", "rev-vdW-DF2 single point on a slab in our DFT code, with a search for lower electronic states, 3 runs (64 to 81 atoms): 123 to 237 s each on 16 vCPUs (AMD EPYC).", "r²SCAN+rVV10 single point on a slab in our DFT code, with a search for lower electronic states, 2 runs (64 to 81 atoms): 816 to 859 s each on 16 vCPUs (AMD EPYC, Intel Xeon).", "optB88-vdW single point on a slab in our DFT code, with a search for lower electronic states, 2 runs (64 to 81 atoms): 209 to 463 s each on 16 vCPUs (AMD EPYC, Intel Xeon).", "RPBE single point on a slab in our DFT code, with a search for lower electronic states, 2 runs (64 to 81 atoms): 137 to 187 s each on 16 vCPUs (AMD EPYC, Intel Xeon).", "searches for saddles and their ends with a learned potential, and not DFT (81 atoms): 20 s on one shared H100.", "rev-vdW-DF2 force constants of an adsorbate by finite differences in our DFT code, 3 runs (81 atoms): 739 to 1,122 s each on 16 vCPUs (AMD EPYC, Intel Xeon)."]}